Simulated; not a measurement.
{"formula": "Cs2CaPuO6", "space_group": "Fm-3m", "property": "band gap", "method": {"name": "HSE06, without phonons or spin–orbit coupling, but for the values that name the coupling", "program": "dft", "known_error": "In our three tests on gaps that end in an empty f level, HSE06 without spin–orbit coupling lay 0 to 1.1 eV above the measured optical gap."}, "notes": ["HSE06's band edges were sought on its k-mesh, at points where the ground state's bands lie at or near their edges, and where its own levels pointed to a narrower gap. So a place that symmetry doesn't fix is usually taken from those bands, and is only rough.", "The change that spin–orbit coupling makes to the gap is from HSE06 made self-consistent with it.", "Coordinates of k are in the reciprocal axes of the conventional cell.", "The remaining notes are on the crystal's structure and ground state.", "The ground state's two gaps alone don't show whether spin–orbit coupling has inverted the bands."], "structure": {"cell": {"a": 8.826}, "sites": [["Cs", "8c", 0.25, 0.25, 0.25], ["Ca", "4a", 0, 0, 0], ["Pu", "4b", 0.5, 0.5, 0.5], ["O", "24e", 0.2761, 0, 0]], "relaxed_in": "r²SCAN", "starting_structure": "a calculated one from the Alexandria database"}, "values": {"band_gap_eV": 2.35, "gap_type": "indirect, but nearly direct", "valence_top_at": "near k = (0.66, 0.66, 0)", "conduction_bottom_at": "Γ", "least_direct_gap_eV": 2.37, "least_direct_gap_at": "near k = (0.66, 0.66, 0)", "band_gap_with_spin_orbit_eV": 1.87, "gap_type_with_spin_orbit": "direct, or nearly so", "least_direct_gap_with_spin_orbit_eV": 1.87}, "ground_state": {"method": "r²SCAN", "program": "dft", "energy_above_hull_meV_per_atom": 88, "band_gap_eV": 0.62, "band_gap_with_spin_orbit_eV": 0.3, "magnetic_order": "none"}, "run_times": {"this_property": ["HSE06 single point with band energies (10 atoms, 5×5×5 k-mesh, bands at 5 k-points): 85 s on 16 vCPUs (Intel Xeon).", "HSE06+SOC single point with band energies (10 atoms, 5×5×5 k-mesh, bands at 3 k-points): 5.4 min on 16 vCPUs (Intel Xeon).", "Together these used 1.8 vCPU-hours."]}}